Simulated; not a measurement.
{"formula": "K2WO4", "space_group": "C2/m", "property": "relaxed structure and ground state", "method": {"name": "vdW-DF3-opt2", "program": "VASP 6.6.1", "in_general": "The crystal is relaxed with density functional theory in VASP, a plane-wave PAW code, using vdW-DF3-opt2, a nonlocal van der Waals functional, with spin. DFT starts from a learned potential's guess (PET-MAD or PET-OMat) where that lies near the starting structure, and from the starting structure too where the guess goes far. A few collinear magnetic orders are tried wherever a moment survives, and the relaxation keeps the starting symmetry unless such an order lowers it. All this is at 0 K, for perfectly ordered crystals, without zero-point energy, spin–orbit coupling or a Hubbard U. VASP gives the energies, forces and stresses, and our own optimiser moves the atoms and the cell, with the stress corrected for the finite cutoff."}, "values": {"volume_Å3_per_atom": 18.03, "density_g_per_cm3": 4.29, "formation_energy_eV_per_atom": -2.352, "band_gap_eV": 4.53, "least_direct_gap_eV": 4.74, "magnetic_order": "none"}, "structure": {"cell": {"a": 12.321, "b": 6.054, "c": 7.508, "beta": 115.63}, "sites": [["K", "4i", 0.0085, 0, 0.2346], ["K", "4i", 0.345, 0, 0.2529], ["W", "4i", 0.3242, 0, 0.7743], ["O", "4i", 0.1656, 0, 0.615], ["O", "4i", 0.4137, 0, 0.6387], ["O", "8j", 0.1422, 0.259, 0.0729]], "relaxed_in": "vdW-DF3-opt2", "starting_structure": "a measured one from the Crystallography Open Database", "before_relaxation": {"space_group": "C2/m", "cell": {"a": 12.39, "b": 6.105, "c": 7.56, "beta": 115.96}, "sites": [["K", "4i", 0.01, 0, 0.235], ["K", "4i", 0.346, 0, 0.259], ["W", "4i", 0.3245, 0, 0.7725], ["O", "4i", 0.164, 0, 0.623], ["O", "4i", 0.416, 0, 0.649], ["O", "8j", 0.141, 0.261, 0.074]]}}, "measured": ["Measured at an unlisted temperature: a = 12.390 Å, b = 6.105 Å, c = 7.560 Å and β = 115.96° (Koster et al., Acta Crystallographica B 25, 1704, 1969; COD 2107025). The relaxed volume is 1.8% smaller. In the measured cell, the relaxed fractional coordinates put every atom within 0.08 Å of its measured place."], "notes_on_the_results": {"notes": ["Relaxed K₂WO₄: space group C2/m, 14 atoms in the primitive cell, 18.03 Å³ per atom, 4.29 g/cm³", "Neighbours: K1 has 8 O at 2.67 to 3.19 Å. K2 has 8 O at 2.64 to 3.21 Å. W has 4 O (3 at 1.79 and 1 at 1.80 Å) [WO₄ tetrahedron]. O1 has 1 W at 1.80 Å and 4 K (1 at 2.67, 1 at 2.82 and 2 at 3.21 Å). O2 has 1 W at 1.79 Å and 4 K (1 at 2.64, 1 at 2.72 and 2 at 3.19 Å). O3 has 1 W at 1.79 Å and 4 K at 2.74 to 2.91 Å. The shortest K–K distance is 3.44 Å and K–W 3.49 Å.", "Formation energy: −2.352 eV per atom, from bcc K (space group Im-3m), bcc W (space group Im-3m) and O₂ molecules.", "Magnetism: no moments survive from a start with parallel spins.", "Band gap (vdW-DF3-opt2): 4.53 eV, indirect, from the zone-boundary point k = (1, 0, −0.5) to Γ. The least direct gap is 4.74 eV, at Γ. Here k is in the reciprocal axes of the conventional cell."]}, "run_times": {"this_calculation": ["VASP, vdW-DF3-opt2 single point, 2 runs (14 atoms): 1.9 min (3×3×3 k-mesh, spin-polarised, light settings) and 2.0 min (72 k-points) on 16 vCPUs.", "The learned potential PET-OMat, finite-difference Hessian to precondition DFT's relaxation (14 atoms): 12 s on 4 vCPUs (AMD EPYC).", "VASP, vdW-DF3-opt2 relaxation (14 atoms, 3×3×3 k-mesh, 3 steps): 2.8 min on 16 vCPUs (AMD EPYC).", "VASP, vdW-DF3-opt2 single point with band energies (14 atoms, 36 k-points, bands at 139 k-points): 8.9 min on 16 vCPUs (AMD EPYC).", "Together these used 4.2 vCPU-hours."]}}